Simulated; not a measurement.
{"formula": "TlCuOsCl6", "space_group": "C2", "property": "relaxed structure and formation energy", "method": {"name": "r²SCAN+rVV10", "program": "our DFT code"}, "notes": ["A learned potential took the relaxation's first steps, and DFT finished it. No distortion of lower symmetry was looked for, except any that an order of spins or orbitals brings, so the crystal may be unstable against one.", "The values with spin–orbit coupling rest on a further run, with no atom moved and the spins started along c. All the others leave it out. In our tests on six compounds, our DFT code and VASP differed by 0.01 eV per atom on average in the coupling's effect on the formation energy.", "The hull is built from a list of measured and predicted phases of these elements, in the same method. Most of those were relaxed by a learned potential and then loosely by DFT, which in a few left the potential's cell as it was.", "In our tests the cohesive energies of 22 transition metals missed by 0.4 eV per atom on average, and a compound carries its elements' errors in proportion.", "Without spin–orbit coupling, which lowers free atoms of Tl, Pb, Bi and Po, the cohesive energy is too high.", "A label such as Cl1 counts that element's sites, in the structure's order.", "The formation energy is relative to hcp Tl, fcc Cu, hcp Os and Cl₂ molecules.", "Our list of phases has no other structure of this formula, so none was compared.", "r²SCAN binds monovalent Cu in halides too weakly against divalent Cu and the metal, by 0.3 to 0.5 eV for each Cu atom in our tests against measurement. So it makes the real CuCl, CuBr and CuI unstable, and halides with less Cu too stable.", "Without a U, the gap in r²SCAN+rVV10 of a compound with moments on an open d shell can be several times too narrow.", "With spin–orbit coupling a gap in r²SCAN+rVV10 is usually too narrow, so it needn't be nearer the real one than the gap without.", "The magnetic orders were compared without spin–orbit coupling, which is strong on Os, and can change which is lowest.", "r²SCAN+rVV10 can choose the wrong magnetic order, or give one to a crystal that really has none."], "caution": "Some of these results are doubtful; see the notes after them.", "values": {"formation_energy_eV_per_atom": -0.78, "energy_above_hull_meV_per_atom": 85, "cohesive_energy_eV_per_atom": 3.33, "band_gap_eV": 0.19, "gap_is_direct": false, "least_direct_gap_eV": 0.23, "density_g_per_cm3": 4.74, "volume_Å3_per_atom": 26.11, "magnetic_order": "ferromagnetic", "kind_of_order_is_decided_in_this_method": true, "net_moment_μB_per_formula_unit": 2.0, "formation_energy_with_spin_orbit_eV_per_atom": -0.767, "band_gap_with_spin_orbit_eV": 0.0, "dimensions_of_bonding": 3, "is_polar": true, "nearest_neighbours_Å": {"Os–Cl": 2.32, "Cu–Cl": 2.34, "Tl–Cl": 3.1}, "neighbours": {"Tl": "6 Cl (2 at 3.10, 2 at 3.13 and 2 at 3.14 Å) [TlCl₆ octahedron, angles 75 to 116°]", "Cu": "6 Cl (2 at 2.34, 2 at 2.38 and 2 at 2.70 Å) [CuCl₆ octahedron, uneven bonds, angles 79 to 97°]", "Os": "6 Cl (2 at 2.32, 2 at 2.35 and 2 at 2.38 Å) [OsCl₆ octahedron, angles 83 to 98°]", "Cl1": "1 Os at 2.38 Å, 1 Cu at 2.38 Å (Os–Cl–Cu 97°) and 1 Tl at 3.10 Å", "Cl2": "1 Os at 2.32 Å, 1 Cu at 2.70 Å (Os–Cl–Cu 93°) and 1 Tl at 3.14 Å", "Cl3": "1 Cu at 2.34 Å, 1 Os at 2.35 Å (Cu–Cl–Os 102°) and 1 Tl at 3.13 Å"}, "shortest_distances_of_other_pairs_Å": {"Cu–Os": 3.57}, "lowest_mixture_of_other_formulas": [{"formula": "Tl2OsCl6", "space_group": "I4/mmm", "share_of_atoms": 0.5, "formation_energy_eV_per_atom": -1.005, "structure_is_by_analogy": true}, {"formula": "CuCl2", "space_group": "C2/m", "share_of_atoms": 0.333, "formation_energy_eV_per_atom": -0.804, "structure_is_from": "the Materials Project"}, {"formula": "OsCl4", "space_group": "Cmmm", "share_of_atoms": 0.139, "formation_energy_eV_per_atom": -0.676, "structure_is_from": "the Materials Project"}, {"formula": "Os", "share_of_atoms": 0.028}], "energy_above_that_mixture_meV_per_atom": 85}, "structure": {"cell": {"a": 6.453, "b": 10.503, "c": 6.941, "beta": 92.59}, "sites": [["Tl", "2a", 0, 0, 0], ["Cu", "2b", 0, 0.6884, 0.5], ["Os", "2b", 0, 0.3484, 0.5], ["Cl", "4c", 0.1335, 0.5182, 0.6957], ["Cl", "4c", 0.159, 0.203, 0.7099], ["Cl", "4c", 0.1961, 0.841, 0.6729]], "relaxed_in": "r²SCAN+rVV10", "before_relaxation": {"source": "a calculated one from the Alexandria database", "space_group": "P312", "cell": {"a": 6.394, "c": 7.102}, "sites": [["Tl", "1a", 0, 0, 0], ["Cu", "1d", "1/3", "2/3", 0.5], ["Os", "1f", "2/3", "1/3", 0.5], ["Cl", "6l", 0.3744, 0.018, 0.6868]]}}, "notes_on_the_results": {"notes": ["The crystal's relaxation began in space group P312 with 9 atoms in the primitive cell, and didn't keep that symmetry.", "Through its 6 Cl, Tl shares corners with 6 Cu and 6 Os. Through its 6 Cl, Cu shares edges with 3 Os, and corners with 6 Tl. Through its 6 Cl, Os shares edges with 3 Cu, and corners with 6 Tl.", "The band gap is indirect, from a point near k = (0.37, 0, 0.1) to a point near k = (0.23, 0, −0.04). At their nearest, the two edges' k-points lie 0.19 Å⁻¹ apart. Both edges of the gap belong to the minority spin. The least direct gap within one spin lies at a point near k = (0.3, 0.06, 0.01). Here k is in the reciprocal axes of the conventional cell.", "With spin–orbit coupling any gap is at most 0.04 eV."], "on_the_method": {"known_error": "On compounds with a large volume per atom in our tests, it missed measured formation enthalpies by 0.06 eV per atom and volumes by 1.7% on average. Its competing phases and elements may have used any of our builds. Put on one zero, their energies agreed within 0.13 meV per atom in nine of ten, but about one magnetic run in fifty ended in another state."}}, "run_times": {"relaxation_and_ground_state": ["The learned potential PET-MAD, first guess at the structure, which DFT may not use (9 atoms): 8 s on 4 vCPUs (AMD EPYC).", "Our DFT code, r²SCAN+rVV10 single point, 5 runs (9 atoms): from 9 s (81 k-points, light settings) to 25 s (4×4×4 k-mesh, spin-polarised) on 4 vCPUs (Intel Xeon), summing to 85 s.", "Our DFT code, r²SCAN+rVV10 single point, 8 runs (spin-polarised): from 10 s (18 atoms, 48 k-points, light settings) to 41 s (36 atoms, 24 k-points, light settings) on 16 vCPUs, summing to 2.8 min.", "Our DFT code, r²SCAN+rVV10 relaxation, 9 runs (spin-polarised): from 19 s (9 atoms, 8×8×8 k-mesh, 2 steps) to 4.4 min (36 atoms, 128 k-points, 2 steps) on 16 vCPUs (Intel Xeon), summing to 18 min.", "Our DFT code, r²SCAN+rVV10 single point (18 atoms, 48 k-points, spin-polarised, light settings): 27 s on 16 vCPUs (Intel Xeon).", "Our DFT code, r²SCAN+rVV10 single point with band energies, 4 runs (9 atoms, spin-polarised): from 10 s (60 k-points, bands at 20 k-points) to 35 s (180 k-points, bands at 149 k-points) on 16 vCPUs (Intel Xeon), summing to 91 s.", "Our DFT code, r²SCAN+rVV10+SOC single point with band energies, 2 runs (9 atoms, 60 k-points): 31 s (bands at 20 k-points) and 38 s (with a search for the band edges over many further k-points) on 16 vCPUs (Intel Xeon).", "Together these used 6.6 vCPU-hours."]}}